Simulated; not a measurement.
{"material": "amorphous Ga₀.₇La₀.₃O₁.₅ on monolayer WS₂", "family": "amorphous insulators on monolayer channels", "design": {"channel": "WS2", "host": "Ga", "guest": "La", "share": 0.3, "nitrogen": 0}, "what": "one periodic stack of amorphous Ga₀.₇La₀.₃O₁.₅ and monolayer WS₂, with two interfaces", "formula": "Ga35La15W12H8O79S24", "method": "A stack is periodic, with one perfect trigonal prismatic sheet of 12 formula units between the two faces of a film of the insulator. The film was melted and quenched alone by the learned potential PET-MAD, with every mass set to 25 u, and four hydrogens on each face, which extra anions balance (two H₂O in an oxide). Restraints kept it within 21 Å, the anions apart, and each hydrogen on an anion near its face. That potential, with D3's dispersion, laid the sheet on the film and set the stack's height. Then r²SCAN+rVV10 relaxed its atoms for up to about eight steps at Γ, and r²SCAN at one other k-point lined up the sheet and the film's middle by the potentials at their atoms. The insulator's edges are medians over 6 cells of the glass alone, which PET-MAD quenched and r²SCAN relaxed. They are from PBE0 with 1/ε∞ of exact exchange, in one snapshot of PET-MAD's zero-point and 300 K vibrations. The sheet is cut from the 2H crystal, as r²SCAN+rVV10 relaxes that. Its edges are the free sheet's in HSE06, each moved as spin–orbit coupling moves r²SCAN's. The code is our DFT code, but for the crystal, the spin–orbit shifts and the glass's ε∞, which are VASP's.", "check_against_measurements": {"summary": "This method failed its check, against 20 barriers for holes by photoemission on MoS₂ and WS₂ of one or more layers. A change of insulator was 1.31 eV off (root mean square), where 0.5 was allowed and predicting no change gives 1.28. The values were 1.0 eV off, and the worst, one each of TiO₂ and ZnO, 2.5 eV. Three changes of channel on silica were 0.95 eV off, against 0.57. Six conduction edges by internal photoemission were from 0.4 eV too low to 1.4 eV too high. These figures are from before hydrogen was tethered to the anions in the melt. The channel's gap, which the barrier for electrons subtracts, is unchecked, as are the density, the permittivity and the bonds.", "properties": {}}, "caveats": ["The barriers rest on the dipoles of the film's faces, which the potential and the assumed amount of hydrogen set, and the standard errors leave that out. The potential feels no long-range field, and nothing keeps a film unpolarised. So a stack's barriers are for the film's middle, between faces whose own can differ by 2 eV. An insulator that is grown on a sheet may meet it quite differently, and its screening of the sheet's gap isn't included.", "A stack has a gap if r²SCAN gives it over 0.3 eV at its one k-point. The others are averaged in, and the mean is unsound if they are the majority.", "By our own rule, a cell is partly crystallised if its cations' strongest Bragg peak is over half a perfect crystal's. Glassy ones have 0.15 to 0.4 of it, and some lie between.", "The hybrid's gaps of these glasses can miss those of real films by about 2 eV either way. Silica's is 9.9 eV against a measured 8.9 (Afanas'ev and Stesmans, 2000).", "The quick quench leaves defects in some films, such as molecules of water, or silicon with under four anions."], "this_stack": {"electron_barrier_ev": 1.254, "hole_barrier_ev": 1.722, "r2scan_gap_at_one_k_point_ev": 2.415}, "mean_of_all_stacks": {"electron_barrier_ev": 1.283, "hole_barrier_ev": 1.693, "percent_with_a_gap": 100.0}, "partly_crystallised": false, "strongest_bragg_peak_of_the_cations": 0.204, "closest_pair_across_without_hydrogen": {"atoms": "S–O", "angstrom": 3.03}, "hydrogens_on_no_anion": 0, "quench_ps": 15.9, "structure_from_learned_potential": {"lattice_angstrom": [[10.97, 0.0, 0.0], [-5.485, 9.5, 0.0], [0.0, 0.0, 27.051]], "sites_fractional": [["W", 0.1871, 0.6862, 0.0446], ["S", 0.8544, 0.3525, 0.9874], ["S", 0.8532, 0.3528, 0.1034], ["W", 0.3538, 0.0194, 0.0445], ["S", 0.02, 0.6853, 0.9869], ["S", 0.0212, 0.6872, 0.1013], ["W", 0.1871, 0.1862, 0.045], ["S", 0.8523, 0.8524, 0.9873], ["S", 0.8549, 0.8538, 0.1027], ["W", 0.3537, 0.5191, 0.0459], ["S", 0.0206, 0.1869, 0.9873], ["S", 0.0201, 0.1852, 0.1028], ["W", 0.5207, 0.8534, 0.0451], ["S", 0.1866, 0.518, 0.9887], ["S", 0.1863, 0.5202, 0.1032], ["W", 0.52, 0.3527, 0.0457], ["S", 0.1876, 0.0201, 0.9867], ["S", 0.1865, 0.0187, 0.1021], ["W", 0.687, 0.687, 0.0457], ["S", 0.354, 0.3538, 0.9881], ["S", 0.3528, 0.3521, 0.1033], ["W", 0.8533, 0.0196, 0.045], ["S", 0.5196, 0.6855, 0.9881], ["S", 0.5203, 0.6872, 0.1032], ["W", 0.6871, 0.1865, 0.0452], ["S", 0.3541, 0.8521, 0.9869], ["S", 0.3532, 0.853, 0.1023], ["W", 0.854, 0.5187, 0.0453], ["S", 0.5206, 0.1872, 0.9875], ["S", 0.5194, 0.1855, 0.1028], ["W", 0.0202, 0.8529, 0.0443], ["S", 0.6879, 0.5209, 0.9889], ["S", 0.6874, 0.5201, 0.1033], ["W", 0.019, 0.3519, 0.0459], ["S", 0.6869, 0.0201, 0.9874], ["S", 0.6873, 0.0198, 0.1028], ["O", 0.5362, 0.15, 0.7757], ["Ga", 0.997, 0.2132, 0.2742], ["O", 0.8902, 0.0718, 0.7271], ["O", 0.0061, 0.9392, 0.646], ["O", 0.6858, 0.8369, 0.5601], ["O", 0.6225, 0.0452, 0.6948], ["O", 0.357, 0.5392, 0.8867], ["La", 0.8585, 0.6429, 0.4349], ["Ga", 0.4329, 0.9342, 0.4369], ["Ga", 0.9639, 0.5088, 0.736], ["O", 0.8925, 0.8766, 0.7976], ["Ga", 0.5236, 0.5029, 0.7674], ["Ga", 0.6989, 0.9477, 0.7283], ["O", 0.0606, 0.4073, 0.3932], ["O", 0.6121, 0.0594, 0.565], ["La", 0.5632, 0.5392, 0.5547], ["O", 0.5892, 0.6235, 0.4504], ["O", 0.1714, 0.3195, 0.3115], ["O", 0.9083, 0.1289, 0.5805], ["La", 0.4213, 0.7821, 0.8644], ["Ga", 0.3653, 0.4261, 0.321], ["O", 0.6668, 0.5649, 0.7236], ["O", 0.5352, 0.1111, 0.4607], ["O", 0.2076, 0.1786, 0.8705], ["Ga", 0.628, 0.4102, 0.3355], ["Ga", 0.2011, 0.921, 0.3732], ["La", 0.9351, 0.6779, 0.2897], ["Ga", 0.8558, 0.4826, 0.5342], ["O", 0.2928, 0.7115, 0.7799], ["O", 0.109, 0.494, 0.7045], ["O", 0.4283, 0.6023, 0.6254], ["O", 0.7204, 0.3223, 0.5019], ["La", 0.1038, 0.4022, 0.8769], ["O", 0.0542, 0.5415, 0.3114], ["O", 0.6674, 0.806, 0.6849], ["O", 0.8708, 0.3768, 0.8638], ["O", 0.2343, 0.0646, 0.4136], ["Ga", 0.6537, 0.2172, 0.7229], ["O", 0.7738, 0.4138, 0.3044], ["Ga", 0.5565, 0.1703, 0.5327], ["O", 0.0574, 0.7391, 0.3831], ["Ga", 0.5629, 0.6032, 0.6734], ["Ga", 0.8534, 0.0311, 0.3483], ["O", 0.125, 0.4058, 0.6054], ["O", 0.3798, 0.5534, 0.5204], ["Ga", 0.4587, 0.4675, 0.8628], ["Ga", 0.2872, 0.4002, 0.6322], ["Ga", 0.3955, 0.4978, 0.4551], ["O", 0.8787, 0.2109, 0.3281], ["Ga", 0.6391, 0.7067, 0.3351], ["O", 0.8399, 0.318, 0.7404], ["O", 0.8651, 0.852, 0.4566], ["O", 0.7141, 0.5986, 0.3586], ["O", 0.7895, 0.0328, 0.4744], ["O", 0.1645, 0.2488, 0.677], ["Ga", 0.1678, 0.0799, 0.6736], ["La", 0.3373, 0.9383, 0.7331], ["O", 0.7218, 0.6242, 0.6261], ["O", 0.3165, 0.3691, 0.3945], ["Ga", 0.7474, 0.0239, 0.5406], ["O", 0.3898, 0.3179, 0.4797], ["O", 0.5942, 0.6242, 0.8235], ["O", 0.4428, 0.6164, 0.3304], ["Ga", 0.2454, 0.8676, 0.535], ["O", 0.8312, 0.4073, 0.4046], ["O", 0.743, 0.7538, 0.2778], ["La", 0.4033, 0.1372, 0.8517], ["O", 0.1466, 0.9965, 0.7357], ["O", 0.4681, 0.3548, 0.3008], ["O", 0.8788, 0.4553, 0.5987], ["Ga", 0.0796, 0.2684, 0.5553], ["O", 0.3496, 0.0619, 0.5368], ["O", 0.6869, 0.8735, 0.8843], ["La", 0.2383, 0.6519, 0.3602], ["O", 0.5232, 0.0246, 0.8778], ["O", 0.2485, 0.2737, 0.575], ["La", 0.0786, 0.1415, 0.7899], ["O", 0.5422, 0.3047, 0.5718], ["O", 0.5148, 0.8314, 0.4602], ["La", 0.9158, 0.8515, 0.5697], ["O", 0.9447, 0.1679, 0.8493], ["O", 0.1574, 0.9151, 0.3068], ["O", 0.4152, 0.551, 0.7278], ["La", 0.136, 0.6315, 0.6226], ["O", 0.7972, 0.6122, 0.5235], ["Ga", 0.0739, 0.4452, 0.4606], ["O", 0.3177, 0.8005, 0.6678], ["O", 0.9346, 0.602, 0.6832], ["O", 0.4158, 0.35, 0.8062], ["Ga", 0.4788, 0.2555, 0.6353], ["O", 0.5556, 0.3074, 0.3949], ["Ga", 0.6808, 0.827, 0.4471], ["O", 0.0046, 0.2951, 0.2169], ["Ga", 0.6775, 0.2774, 0.4359], ["O", 0.6322, 0.9026, 0.7921], ["O", 0.3646, 0.9027, 0.3741], ["O", 0.0661, 0.2884, 0.4884], ["Ga", 0.7241, 0.8152, 0.8244], ["O", 0.1589, 0.3944, 0.7951], ["O", 0.0835, 0.0572, 0.5136], ["O", 0.6496, 0.3156, 0.6684], ["O", 0.991, 0.6455, 0.7799], ["Ga", 0.9683, 0.0528, 0.4632], ["O", 0.2696, 0.5743, 0.4436], ["La", 0.8997, 0.7913, 0.7194], ["Ga", 0.1454, 0.7211, 0.8189], ["O", 0.1726, 0.6472, 0.8748], ["Ga", 0.3769, 0.2389, 0.4168], ["O", 0.9983, 0.1052, 0.3967], ["O", 0.2582, 0.9137, 0.821], ["O", 0.0861, 0.7832, 0.5702], ["O", 0.3329, 0.7684, 0.5609], ["O", 0.4543, 0.4038, 0.6496], ["La", 0.7347, 0.1419, 0.8369], ["Ga", 0.3579, 0.7036, 0.4995], ["O", 0.2711, 0.8171, 0.4727], ["Ga", 0.253, 0.5398, 0.7515], ["O", 0.9921, 0.6963, 0.2145], ["La", 0.9449, 0.24, 0.6672], ["O", 0.341, 0.0933, 0.6603], ["O", 0.9294, 0.0275, 0.2885], ["Ga", 0.9023, 0.3891, 0.3429], ["O", 0.703, 0.8714, 0.3744], ["Ga", 0.1199, 0.2846, 0.378], ["Ga", 0.2744, 0.1759, 0.5248], ["La", 0.5201, 0.8555, 0.6232], ["O", 0.5459, 0.3778, 0.8912], ["Ga", 0.7773, 0.4969, 0.6445], ["O", 0.01, 0.544, 0.4934], ["H", 0.019, 0.3878, 0.2236], ["H", 0.0253, 0.706, 0.1812], ["H", 0.2105, 0.9967, 0.2866], ["H", 0.7972, 0.8549, 0.2706], ["H", 0.1421, 0.1255, 0.8964], ["H", 0.5912, 0.4134, 0.9227], ["H", 0.7414, 0.8754, 0.9125], ["H", 0.8546, 0.4547, 0.8675]]}, "structure_after_r2scan": {"lattice_angstrom": [[10.97, 0.0, 0.0], [-5.485, 9.5, 0.0], [0.0, 0.0, 27.051]], "sites_fractional": [["W", 0.224, 0.6897, 0.0495], ["S", 0.8918, 0.3563, 0.9921], ["S", 0.8904, 0.3564, 0.1084], ["W", 0.3915, 0.0231, 0.0492], ["S", 0.0574, 0.6893, 0.9913], ["S", 0.0587, 0.69, 0.1073], ["W", 0.2244, 0.1897, 0.05], ["S", 0.8902, 0.8561, 0.9917], ["S", 0.8917, 0.8566, 0.108], ["W", 0.3909, 0.5227, 0.0506], ["S", 0.0577, 0.1901, 0.9921], ["S", 0.0575, 0.1886, 0.1082], ["W", 0.5579, 0.856, 0.0497], ["S", 0.2239, 0.5219, 0.9927], ["S", 0.2238, 0.5236, 0.1084], ["W", 0.5572, 0.3562, 0.0503], ["S", 0.2245, 0.0234, 0.9914], ["S", 0.2246, 0.0222, 0.1075], ["W", 0.7243, 0.6903, 0.0503], ["S", 0.3903, 0.3568, 0.9924], ["S", 0.3905, 0.3556, 0.1085], ["W", 0.8909, 0.0228, 0.05], ["S", 0.5567, 0.688, 0.9922], ["S", 0.558, 0.6903, 0.1084], ["W", 0.7243, 0.1899, 0.05], ["S", 0.3913, 0.8554, 0.9912], ["S", 0.3911, 0.8565, 0.1074], ["W", 0.8918, 0.5232, 0.05], ["S", 0.5583, 0.1909, 0.9917], ["S", 0.5569, 0.1888, 0.1079], ["W", 0.0574, 0.856, 0.0495], ["S", 0.725, 0.5238, 0.9927], ["S", 0.7249, 0.5234, 0.1082], ["W", 0.0571, 0.3558, 0.0508], ["S", 0.7246, 0.0236, 0.992], ["S", 0.7243, 0.0229, 0.108], ["O", 0.5238, 0.151, 0.7721], ["Ga", 0.9828, 0.2053, 0.2732], ["O", 0.8807, 0.0772, 0.7301], ["O", 0.9941, 0.9388, 0.6464], ["O", 0.6749, 0.8349, 0.5594], ["O", 0.6148, 0.0442, 0.6936], ["O", 0.3585, 0.5414, 0.8886], ["La", 0.8424, 0.6372, 0.4333], ["Ga", 0.4164, 0.9289, 0.4357], ["Ga", 0.9556, 0.5089, 0.7355], ["O", 0.8891, 0.8768, 0.7973], ["Ga", 0.516, 0.5024, 0.7669], ["Ga", 0.6902, 0.9466, 0.7278], ["O", 0.0446, 0.403, 0.3911], ["O", 0.5985, 0.0556, 0.5629], ["La", 0.5516, 0.5392, 0.5537], ["O", 0.5738, 0.6196, 0.4485], ["O", 0.1556, 0.3138, 0.3103], ["O", 0.8968, 0.1285, 0.58], ["La", 0.427, 0.788, 0.8603], ["Ga", 0.3494, 0.4206, 0.32], ["O", 0.6583, 0.5628, 0.7225], ["O", 0.5198, 0.107, 0.4584], ["O", 0.2048, 0.1747, 0.8715], ["Ga", 0.6129, 0.4058, 0.3336], ["Ga", 0.1846, 0.9168, 0.3703], ["La", 0.918, 0.6754, 0.2891], ["Ga", 0.8427, 0.4796, 0.5325], ["O", 0.2873, 0.7097, 0.7779], ["O", 0.0971, 0.4884, 0.7041], ["O", 0.4191, 0.6023, 0.6244], ["O", 0.707, 0.3203, 0.4994], ["La", 0.1068, 0.4056, 0.8774], ["O", 0.0388, 0.5384, 0.3087], ["O", 0.6598, 0.8051, 0.6849], ["O", 0.875, 0.3851, 0.8637], ["O", 0.2161, 0.0602, 0.4105], ["Ga", 0.6421, 0.2175, 0.7197], ["O", 0.759, 0.4121, 0.3014], ["Ga", 0.5439, 0.1676, 0.5306], ["O", 0.0368, 0.7358, 0.3791], ["Ga", 0.5537, 0.6014, 0.6726], ["Ga", 0.8365, 0.0275, 0.3474], ["O", 0.1155, 0.4048, 0.6048], ["O", 0.3657, 0.5495, 0.519], ["Ga", 0.4622, 0.473, 0.8636], ["Ga", 0.2776, 0.3987, 0.6312], ["Ga", 0.3807, 0.4932, 0.4539], ["O", 0.8611, 0.2056, 0.3252], ["Ga", 0.6222, 0.7025, 0.3342], ["O", 0.8259, 0.3187, 0.741], ["O", 0.8503, 0.8465, 0.4525], ["O", 0.6983, 0.5944, 0.3566], ["O", 0.7773, 0.0272, 0.4738], ["O", 0.1556, 0.2481, 0.6765], ["Ga", 0.1589, 0.0793, 0.6727], ["La", 0.3281, 0.9377, 0.7318], ["O", 0.7139, 0.6253, 0.6249], ["O", 0.3021, 0.3652, 0.3926], ["Ga", 0.7365, 0.0218, 0.5398], ["O", 0.3733, 0.3126, 0.4778], ["O", 0.5858, 0.6277, 0.8219], ["O", 0.4258, 0.6112, 0.3292], ["Ga", 0.2326, 0.8646, 0.5346], ["O", 0.8129, 0.402, 0.4009], ["O", 0.7239, 0.7482, 0.2763], ["La", 0.4044, 0.1401, 0.8501], ["O", 0.1386, 0.9961, 0.7349], ["O", 0.4554, 0.355, 0.2978], ["O", 0.869, 0.4546, 0.597], ["Ga", 0.0679, 0.2682, 0.5544], ["O", 0.3369, 0.0589, 0.5355], ["O", 0.6804, 0.8511, 0.888], ["La", 0.2245, 0.6464, 0.3577], ["O", 0.5344, 0.0342, 0.8728], ["O", 0.2348, 0.2693, 0.5739], ["La", 0.0736, 0.1371, 0.7912], ["O", 0.5305, 0.3033, 0.5691], ["O", 0.5003, 0.8284, 0.4593], ["La", 0.9035, 0.8481, 0.5703], ["O", 0.9373, 0.1634, 0.851], ["O", 0.1446, 0.9101, 0.3034], ["O", 0.4055, 0.5459, 0.7268], ["La", 0.1255, 0.6279, 0.6217], ["O", 0.7845, 0.6098, 0.5221], ["Ga", 0.0604, 0.4416, 0.4587], ["O", 0.3072, 0.7984, 0.6667], ["O", 0.926, 0.6009, 0.6823], ["O", 0.4136, 0.3519, 0.8076], ["Ga", 0.4687, 0.2543, 0.6326], ["O", 0.5381, 0.3013, 0.3923], ["Ga", 0.6655, 0.8229, 0.4458], ["O", 0.9936, 0.2842, 0.2147], ["Ga", 0.6613, 0.2737, 0.4337], ["O", 0.6294, 0.9039, 0.7925], ["O", 0.3455, 0.8947, 0.3731], ["O", 0.0551, 0.2877, 0.4875], ["Ga", 0.7225, 0.8165, 0.8251], ["O", 0.1518, 0.3926, 0.7955], ["O", 0.0695, 0.0504, 0.5119], ["O", 0.6408, 0.3149, 0.6652], ["O", 0.9881, 0.6468, 0.7796], ["Ga", 0.9546, 0.0447, 0.4614], ["O", 0.2557, 0.5702, 0.4415], ["La", 0.8904, 0.7894, 0.719], ["Ga", 0.1442, 0.7217, 0.8181], ["O", 0.1761, 0.6502, 0.8738], ["Ga", 0.3603, 0.2334, 0.4154], ["O", 0.981, 0.1027, 0.3956], ["O", 0.2578, 0.9146, 0.8205], ["O", 0.0728, 0.7791, 0.5696], ["O", 0.3199, 0.7645, 0.5601], ["O", 0.4457, 0.4033, 0.6473], ["La", 0.742, 0.1591, 0.8282], ["Ga", 0.3433, 0.6994, 0.4982], ["O", 0.256, 0.8128, 0.4721], ["Ga", 0.2437, 0.5359, 0.7505], ["O", 0.982, 0.7234, 0.2121], ["La", 0.9365, 0.238, 0.6672], ["O", 0.3314, 0.0929, 0.6585], ["O", 0.915, 0.0203, 0.2885], ["Ga", 0.8866, 0.3847, 0.3401], ["O", 0.6851, 0.8676, 0.373], ["Ga", 0.1055, 0.2809, 0.377], ["Ga", 0.2603, 0.1717, 0.5237], ["La", 0.5091, 0.8532, 0.6222], ["O", 0.5486, 0.3828, 0.8926], ["Ga", 0.7689, 0.4974, 0.643], ["O", 0.9935, 0.54, 0.49], ["H", 0.0043, 0.3761, 0.2199], ["H", 0.0702, 0.7804, 0.1956], ["H", 0.1863, 0.9937, 0.2834], ["H", 0.7796, 0.8492, 0.2691], ["H", 0.1372, 0.121, 0.8968], ["H", 0.611, 0.4285, 0.9201], ["H", 0.7557, 0.9314, 0.9045], ["H", 0.8662, 0.4681, 0.8633]]}, "definitions": "The barrier for holes is the channel's valence edge less the insulator's, and that for electrons is the insulator's conduction edge less the channel's. By our own rule, the glass's valence edge passes over one filled level for every 20 anions, which in oxides usually puts it 0.2 to 0.7 eV under the highest, and with nitrogen can put it further. Its conduction edge passes over up to as many empty levels that are spread over fewer than ten atoms.", "run_times": ["r²SCAN and HSE06 on the channel in our DFT code, 2 runs (3 to 12 atoms): 22 to 28 s each on 16 vCPUs (AMD EPYC, Intel Xeon).", "melt, quench and vibrations of the glass with PET-MAD, 6 runs (110 atoms): 2,266 to 2,457 s each on 4 vCPUs (AMD EPYC).", "r²SCAN relaxation of the glass in our DFT code, 6 runs (110 atoms): 172 to 294 s each on 16 vCPUs (AMD EPYC, Intel Xeon).", "levels of the glass in our DFT code, once with HSE06 and twice with dielectric-dependent PBE0, 6 runs (110 atoms): 344 to 837 s each on 16 vCPUs (AMD EPYC, Intel Xeon).", "melt and quench of the film with PET-MAD, 16 runs (137 atoms): 1,818 to 2,913 s each on 4 vCPUs (AMD EPYC).", "relaxation of the sheet on the film with PET-MAD and D3, 16 runs (173 atoms): 175 to 677 s each on 4 vCPUs (AMD EPYC, Intel Xeon).", "r²SCAN+rVV10 relaxation of the stack in our DFT code, 16 runs (173 atoms): 71 to 348 s each on 16 vCPUs (AMD EPYC, Intel Xeon)."]}